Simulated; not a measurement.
{"subject": "Diffusion of one P adatom on monolayer WSe₂", "series": ["Adatoms on monolayer WSe₂, in which the adatom changes", "P adatoms on free-standing monolayers, in which the monolayer changes"], "substrate": "The cell has W₁₆Se₃₂ and one adatom, in 13.20 × 13.20 Å at 60°, and is 18.8 Å high. The sheet is free-standing, with no atom held, and its unstrained r²SCAN+rVV10 lattice constant is 3.299 Å. The clean slab was relaxed in each semilocal method, also from one random shake, which found nothing lower by over 0.02 eV.", "method": {"r²SCAN+rVV10": "Plane-wave PAW in the DFT code, with a cutoff of 450 eV (the middle of a smooth one), 2 × 2 k-points centred on Γ, Gaussian smearing of 0.01 eV extrapolated to zero, and a dipole correction. Spin is collinear, with a free moment. Each site and saddle is converged to 0.03 eV/Å on DFT's own forces, and each saddle's DFT curvature along its path is negative or nearly zero, unless a doubt says otherwise. Forces had an SCF tolerance of 1e-6 eV an atom, which is looser than the default. Each energy had the default, and the program's search for lower electronic states.", "rev-vdW-DF2": "Converged in the same way at its own lattice constant (+0.2%), with a cutoff of 420 eV. r²SCAN+rVV10's points didn't give its barriers, so it had a search of its own, from those paths.", "PBEsol": "Converged in the same way at its own lattice constant (-0.9%), with a cutoff of 420 eV. Its points began at r²SCAN+rVV10's, and it had no search of its own for other sites or paths.", "HSE06+D3(BJ)": "Single points on r²SCAN+rVV10's structures, at 420 eV, with the search for lower electronic states. D3 has its published weights, under which its coefficients can jump along a path, so the barriers are HSE06's without it. Only each route's highest saddle was repeated.", "search": "The learned potential PET-MAD-S v1.6.0 and then PET-OMat-S v1.0.0, corrected to this case's 160 r²SCAN+rVV10 points, proposed the structures. From 6 unlike places it found 4 sites and traced 6 paths between sites. Exchange with the surface's atoms isn't covered. Every energy here is DFT's, but which sites a saddle joins, and the stability of each point in other directions, rest on that corrected potential.", "left_out": "The energies have no zero-point or thermal part, and no spin–orbit coupling. The cell is neutral, and the surface has no defects but those named."}, "known_errors": ["Against 87 measured barriers on flat faces, mostly of metals, r²SCAN+rVV10's median error is 26% (0.08 eV), more often too high than too low, which misses our mark of 20%. Between cases that share an adatom or a substrate and differ by over 0.1 eV, it has the right order in 169 of 186 pairs, with a mean error of 47% of the mean difference. The measurements have errors too, and those of different laboratories sometimes differ severalfold. Only 9 of them aren't on metals (Ge(001), Si(001), TiO2(110), graphene), and there the median error is 31% (0.09 eV), or 26% in PBEsol.", "Against 26 measured adsorption energies of metal atoms, nearly all on metals, r²SCAN+rVV10's median error is 26% (0.53 eV; always guessing the measured median gives 15%), and it binds too strongly in 21. That misses our mark of 10%.", "A harder search from other starts, begun on another potential, was made for 10 random cases of this sort. It changed 1 of 8 barriers by over 0.03 eV (+0.03 eV), and 1 more had a value in only one of the searches. Rearranged structures are only met by chance, and it met one over 0.1 eV below the usual search's lowest in none of those cases. In one its lowest site was 0.4 eV (15%) higher.", "In 5 random cases on sheets, a wider cell changed barriers by a mean of 0.01 eV (2% of their mean size) and at most 0.02 eV, and adsorption energies by a mean of 0.03 eV (1% of their mean size) and at most 0.08 eV. In 1 case the larger cell gave no barrier."], "meanings": "An adsorption energy is from the clean slab and the free atom, and is negative where the atom binds. A barrier for hopping is the highest saddle on the lowest route that was found from the adatom's lowest site to a copy of it, less that site's energy. A structure counts as rearranged, and not as a site, if an atom of the slab has left its place, or if the adatom lies over 2 Å below where it would touch the slab from above (by covalent radii).", "doubts": ["Some of these results are doubtful; see the notes after them."], "energies_eV": {"adsorption energy": {"r²SCAN+rVV10": -0.36, "rev-vdW-DF2": -0.52, "PBEsol": -0.631, "HSE06+D3(BJ)": -0.525}}, "not_found": ["The barrier for hopping in the easiest direction isn't given in r²SCAN+rVV10, PBEsol and HSE06, as r²SCAN+rVV10's lowest route runs below the site from which it starts, by 1.01 eV on the corrected potential (though DFT converged no well as deep), so the atom may be trapped on the way. That route's top lies 0.18, 0.44 and 0.07 eV above the site."], "agreement_between_methods": ["The adsorption energy spans 0.271 eV among these 4 methods, or 53% of their mean size.", "They agree on the sign of each energy that more than one of them gives."], "rates_per_second": {"about": "At 25, 100, 250 and 400 °C, for crossing one copy of that saddle from the site that its barrier counts from, by transition-state theory with no tunnelling or recrossing. Every method takes r²SCAN+rVV10's prefactors, which treat the adatom alone, on a held slab, as a quantum harmonic oscillator. The prefactors haven't been checked against measurements, and an error of 0.1 eV in a barrier changes a rate 49-fold at 25 °C and 5.6-fold at 400 °C."}, "sites_and_saddles_in_r²SCAN+rVV10": {"lowest site": {"place": "the site above Se", "nearest_neighbours_A": "1 Se at 2.18", "height_over_the_clean_slab's_outermost_atom_A": 2.12, "most_displaced_atom_of_the_slab": "Se, by 0.06 Å", "adatom's_Bader_charge_e": 0.02, "adatom's_Hirshfeld_moment_muB": 0.8, "cell's_moment_muB": 1.0, "highest_filled_and_lowest_empty_level_at_the_sampled_k_points_from_the_vacuum_eV": {"r²SCAN+rVV10": [-4.97, -4.31], "HSE06+D3(BJ)": [-5.2, -4.03]}, "atoms_around_the_adatom_A": "P 0.00 0.00 0.00; Se 0.05 0.05 -2.18; Se -1.61 -2.82 -2.11; Se -3.26 0.04 -2.11; Se 1.70 -2.81 -2.11; Se -1.60 2.90 -2.11; Se 3.35 0.04 -2.12; Se 1.69 2.90 -2.12"}, "saddle of the hop, whose barrier isn't given": {"energy_over_the_lowest_site_eV": 0.183, "place": "0.9 Å from a hexagon's centre", "nearest_neighbours_A": "1 Se at 3.51, 1 Se at 3.52, 1 Se at 4.16, 1 Se at 4.25", "height_over_the_clean_slab's_outermost_atom_A": 3.09, "most_displaced_atom_of_the_slab": "Se, by 0.01 Å", "adatom's_Bader_charge_e": -0.01, "adatom's_Hirshfeld_moment_muB": 2.8, "cell's_moment_muB": 3.0, "highest_filled_and_lowest_empty_level_at_the_sampled_k_points_from_the_vacuum_eV": {"r²SCAN+rVV10": [-5.54, -3.68], "HSE06+D3(BJ)": [-5.69, -3.44]}, "adatom's_rough_share_of_the_motion_along_the_path": 0.98, "atoms_around_the_adatom_A": "P 0.00 0.00 0.00; Se 0.88 -1.39 -3.10; Se -0.77 1.48 -3.10; Se -2.42 -1.38 -3.09; Se 2.53 1.47 -3.09; W 0.88 0.52 -4.76"}, "other site 1": {"energy_over_the_lowest_site_eV": 0.175, "place": "a hexagon's centre", "nearest_neighbours_A": "3 Se at 3.57", "height_over_the_clean_slab's_outermost_atom_A": 3.02, "most_displaced_atom_of_the_slab": "Se, by 0.00 Å", "adatom's_Bader_charge_e": 0.0, "adatom's_Hirshfeld_moment_muB": 2.78, "cell's_moment_muB": 3.0, "highest_filled_and_lowest_empty_level_at_the_sampled_k_points_from_the_vacuum_eV": {"r²SCAN+rVV10": [-5.54, -3.71]}, "atoms_around_the_adatom_A": "P 0.00 0.00 0.00; Se -1.65 -0.95 -3.02; Se 0.00 1.91 -3.02; Se 1.65 -0.95 -3.02; Se -3.30 1.91 -3.02; Se 0.00 -3.81 -3.02; Se 3.30 1.91 -3.02"}, "other site 2": {"energy_over_the_lowest_site_eV": 0.177, "place": "the site above W", "nearest_neighbours_A": "1 Se at 3.62, 1 Se at 3.63, 1 Se at 3.66", "height_over_the_clean_slab's_outermost_atom_A": 3.1, "most_displaced_atom_of_the_slab": "W, by 0.00 Å", "adatom's_Bader_charge_e": 0.0, "adatom's_Hirshfeld_moment_muB": 2.81, "cell's_moment_muB": 3.0, "highest_filled_and_lowest_empty_level_at_the_sampled_k_points_from_the_vacuum_eV": {"r²SCAN+rVV10": [-5.55, -3.66]}, "atoms_around_the_adatom_A": "P 0.00 0.00 0.00; Se 0.04 -1.87 -3.10; Se -1.61 0.99 -3.10; Se 1.69 0.99 -3.10; W 0.04 0.04 -4.76; Se -3.26 -1.87 -3.09"}}, "in_the_other_searches": {"rev-vdW-DF2": {"lowest site": {"place": "the site above Se", "nearest_neighbours_A": "1 Se at 2.20", "size_of_the_adatom's_moment_muB": 0.78}, "saddle of the easiest hop": {"place": "0.9 Å from the site above W", "nearest_neighbours_A": "2 Se at 3.29, 1 Se at 4.01, 1 Se at 4.04", "size_of_the_adatom's_moment_muB": 2.66}}}, "clean_surface": {"band_edges_on_a_Γ_centred_3x3_mesh_from_the_vacuum_eV": {"r²SCAN+rVV10": [-5.35, -3.64], "HSE06+D3(BJ)": [-5.48, -3.44]}, "the_same_at_the_k_points_of_the_adatom's_runs,_which_can_miss_the_edges": {"r²SCAN+rVV10": [-5.51, -3.41], "HSE06+D3(BJ)": [-5.66, -3.18]}}, "free_atom": {"moment_muB": {"r²SCAN+rVV10": 3.0, "rev-vdW-DF2": 3.0, "PBEsol": 3.0, "HSE06+D3(BJ)": 3.0}}, "notes_on_the_results": {"doubts": ["The search in rev-vdW-DF2 ended with a site or path that DFT hadn't converged and that might change a barrier.", "In rev-vdW-DF2 the routes are those of an earlier round of the search. The last round's corrected potential lost one of them, or put its site or top at a point that DFT hadn't converged, within 0.1 eV.", "In r²SCAN+rVV10, rev-vdW-DF2, PBEsol and HSE06+D3(BJ) the spin differs between a site and its saddle. The barrier assumes that it changes freely, and a crossing of the two states elsewhere on the path could lie higher."]}, "run_times": ["r²SCAN+rVV10 scan of a sheet's lattice constant in the DFT code (3 atoms): 15 s on 8 vCPUs (AMD EPYC).", "r²SCAN+rVV10 relaxation of a clean slab (48 atoms): 190 s on 16 vCPUs (AMD EPYC).", "search for sites and paths on the learned potential PET-MAD-S v1.6.0 (49 atoms): 59 s on 8 vCPUs (AMD EPYC).", "r²SCAN+rVV10 single points that steer the search in the DFT code, 11 runs (49 atoms): 94 to 881 s each on 16 vCPUs (AMD EPYC, AMD EPYC 9755, Intel Xeon, Intel Xeon 6975P-C).", "search for sites and paths on the learned potential PET-MAD-S v1.6.0, corrected to the DFT points so far, 2 runs (49 atoms): 177 to 193 s each on 8 vCPUs (AMD EPYC).", "r²SCAN+rVV10 points that settle a minimum, and its search for lower states, in the DFT code, 5 runs (49 atoms): 507 to 3,120 s each on 16 vCPUs (AMD EPYC, Intel Xeon).", "r²SCAN+rVV10 points that settle a saddle, and its search for lower states, in the DFT code, 15 runs (49 atoms): 143 to 1,261 s each on 16 vCPUs (AMD EPYC, Intel Xeon).", "search for sites and paths on the learned potential PET-OMat-S v1.0.0, corrected to the DFT points so far, 52 runs (49 atoms): 77 to 630 s each on 8 vCPUs (AMD EPYC, Intel Xeon).", "r²SCAN+rVV10 single point of a clean slab, with the search for lower states, in the DFT code (48 atoms): 168 s on 16 vCPUs (AMD EPYC).", "r²SCAN+rVV10 states of a free atom in the DFT code (1 atoms): 36 s on 8 vCPUs (AMD EPYC).", "r²SCAN+rVV10 single point of a clean slab, for its band edges, in the DFT code (48 atoms): 8 s on one H200.", "r²SCAN+rVV10 single points for the adatom's vibrations in the DFT code, 2 runs (49 atoms): 279 to 373 s each on 16 vCPUs (AMD EPYC, Intel Xeon).", "rev-vdW-DF2 scan of a sheet's lattice constant in the DFT code (3 atoms): 22 s on 8 vCPUs (AMD EPYC).", "rev-vdW-DF2 relaxation of a clean slab, 2 runs (48 atoms): 28 to 226 s each on 16 vCPUs (Intel Xeon).", "rev-vdW-DF2 single point of a clean slab, with the search for lower states, in the DFT code (48 atoms): 161 s on 16 vCPUs (Intel Xeon).", "rev-vdW-DF2 states of a free atom in the DFT code (1 atoms): 26 s on 8 vCPUs (AMD EPYC).", "rev-vdW-DF2 points that settle a minimum, and its search for lower states, in the DFT code, 4 runs (49 atoms): 251 to 1,383 s each on 16 vCPUs (Intel Xeon).", "rev-vdW-DF2 points that settle a saddle, and its search for lower states, in the DFT code, 15 runs (49 atoms): 123 to 4,032 s each on 16 vCPUs (AMD EPYC, Intel Xeon).", "rev-vdW-DF2 single points that steer the search in the DFT code, 11 runs (49 atoms): 40 to 217 s each on 16 vCPUs (AMD EPYC, Intel Xeon, Intel Xeon 6975P-C).", "PBEsol scan of a sheet's lattice constant in the DFT code (3 atoms): 18 s on 8 vCPUs (AMD EPYC).", "PBEsol relaxation of a clean slab, 2 runs (48 atoms): 20 to 72 s each on 16 vCPUs (AMD EPYC, Intel Xeon).", "PBEsol single point of a clean slab, with the search for lower states, in the DFT code (48 atoms): 121 s on 16 vCPUs (Intel Xeon).", "PBEsol states of a free atom in the DFT code (1 atoms): 12 s on 8 vCPUs (AMD EPYC).", "PBEsol points that settle a minimum, and its search for lower states, in the DFT code, 3 runs (49 atoms): 231 to 560 s each on 16 vCPUs (AMD EPYC, Intel Xeon).", "PBEsol points that settle a saddle, and its search for lower states, in the DFT code, 4 runs (49 atoms): 125 to 414 s each on 16 vCPUs (AMD EPYC, Intel Xeon).", "PBEsol single points that steer the search in the DFT code, 5 runs (49 atoms): 50 to 190 s each on 16 vCPUs (AMD EPYC, Intel Xeon).", "PBEsol single points that steer the search in the DFT code (49 atoms): 10 s on one H100.", "PBEsol points that settle a saddle, and its search for lower states, in the DFT code, 3 runs (49 atoms): 45 to 67 s each on one H100.", "HSE06+D3(BJ) single point of a clean slab, with the search for lower states, in the DFT code (48 atoms): 1,375 s on 32 vCPUs (AMD EPYC 9755).", "HSE06+D3(BJ) states of a free atom in the DFT code (1 atoms): 20 s on 8 vCPUs (AMD EPYC).", "HSE06+D3(BJ) single point of a clean slab, for its band edges, in the DFT code (48 atoms): 103 s on 32 vCPUs (AMD EPYC 9755).", "HSE06+D3(BJ) single points, with the search for lower states, in the DFT code, 2 runs (49 atoms): 95 to 96 s each on one H100.", "r²SCAN+rVV10 points that settle a saddle, and its search for lower states, in the DFT code, 4 runs (49 atoms): 39 to 129 s each on one H100.", "r²SCAN+rVV10 single points that steer the search in the DFT code, 2 runs (49 atoms): 16 to 17 s each on one H100.", "r²SCAN+rVV10 single points for the adatom's vibrations in the DFT code (49 atoms): 22 s on one H100.", "rev-vdW-DF2 points that settle a saddle, and its search for lower states, in the DFT code, 16 runs (49 atoms): 33 to 121 s each on one H100.", "rev-vdW-DF2 single points that steer the search in the DFT code, 9 runs (49 atoms): 12 to 22 s each on one H100.", "rev-vdW-DF2 points that settle a minimum, and its search for lower states, in the DFT code, 3 runs (49 atoms): 47 to 71 s each on one H100."]}